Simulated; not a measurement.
{"formula": "Ni2Cu2Ga", "space_group": "C2/m", "property": "Bader charges", "method": {"name": "r²SCAN, with Bader's analysis of the density", "program": "our DFT code", "known_error": "In our tests on over 100 crystals, our DFT code's and VASP's mean charges of an element differed by 0.01 e in the median, and by about 0.3 e at most, in perchlorates, where our DFT code's match a calculation with all the electrons."}, "notes": ["A Bader charge is not an oxidation state: in a salt it's usually smaller, and in an alloy it also counts how the atoms share the space.", "Our own script averages the atoms' charges, and gives any maximum of the density on a bond between two like atoms of a non-metal or metalloid to those atoms.", "Electrons between the atoms, as in an electride, count as an atom's unless the density has a maximum there."], "values": {"mean_charges_e": {"Ni": -0.16, "Cu": -0.02, "Ga": 0.36}, "mean_basin_volumes_Å3": {"Ni": 11.5, "Cu": 11.2, "Ga": 11.7}}, "structure": {"cell": {"a": 7.767, "b": 3.623, "c": 5.476, "beta": 132.28}, "sites": [["Ni", "4i", 0.4005, 0, 0.1969], ["Cu", "4i", 0.1946, 0, 0.5968], ["Ga", "2a", 0, 0, 0]], "relaxed_in": "r²SCAN", "starting_structure": "a calculated one from the Alexandria database"}, "ground_state": {"method": "r²SCAN", "program": "our DFT code", "energy_above_hull_meV_per_atom": 75, "magnetic_order": "none"}, "run_times": {"this_property": ["Our DFT code, r²SCAN single point with Bader charges (5 atoms, 1,568 k-points): 49 s on 4 vCPUs (Intel Xeon)."]}}